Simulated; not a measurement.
{"formula": "VOCl3", "space_group": "Pnma", "property": "electric field gradients and quadrupole couplings", "method": {"name": "r²SCAN+rVV10", "program": "dft", "known_error": "In our tests on 74 crystals, 83 quadrupole couplings of various elements lay typically 10% from the measured ones, and within 25% four times in five, though small ones can be far off."}, "notes": ["The gradients are for atoms at rest. Vzz is the tensor's principal value of largest size. A coupling is the size of eQVzz/h, for the isotope's tabulated quadrupole moment Q (Stone, IAEA, INDC(NDS)-0833, 2021). A site's number counts its element's sites in the structure's order.", "The remaining notes are on the crystal's structure and ground state.", "In a crystal of molecules, the gap in r²SCAN+rVV10 was typically 35 to 45% narrower than by G₀W₀ in our tests."], "caution": "Some of these results are doubtful; see the notes after them.", "values": {"sites": {"V": {"Vzz_1e21_V_per_m2": -4.83, "asymmetry": 0.08, "isotope": "51V", "quadrupole_coupling_size_MHz": 6.07, "highest_NQR_line_MHz": 1.3}, "O": {"Vzz_1e21_V_per_m2": -1.46, "asymmetry": 0.07, "isotope": "17O", "quadrupole_coupling_size_MHz": 0.904, "highest_NQR_line_MHz": 0.271}, "Cl1": {"Vzz_1e21_V_per_m2": 10.0, "asymmetry": 0.89, "Vzz_axis": "towards a neighbouring V", "isotope": "35Cl", "quadrupole_coupling_size_MHz": 19.8, "highest_NQR_line_MHz": 11.1}, "Cl2": {"Vzz_1e21_V_per_m2": 9.83, "asymmetry": 1.0, "isotope": "35Cl", "quadrupole_coupling_size_MHz": 19.4, "highest_NQR_line_MHz": 11.2}}}, "structure": {"cell": {"a": 4.828, "b": 9.109, "c": 11.241}, "sites": [["V", "4c", 0.1331, 0.25, 0.0448], ["O", "4c", 0.3094, 0.25, 0.4513], ["Cl", "4c", 0.2557, 0.25, 0.8623], ["Cl", "8d", 0.2294, 0.5555, 0.6327]], "relaxed_in": "r²SCAN+rVV10", "starting_structure": "a calculated one from the Materials Project"}, "ground_state": {"method": "r²SCAN+rVV10", "program": "dft", "energy_above_hull_meV_per_atom": 7, "magnetic_order": "none"}, "notes_on_the_results": {"notes": ["By Löwdin's projections, Cl1's p orbital along the axis of Vzz holds 1.63 electrons, and the two across it 1.84 each on average; Cl2's p orbital along the axis of Vzz holds 1.63 electrons, and the two across it 1.84 each on average. These counts move charge from anions to cations, so they compare only between sites with like neighbours, and to about 0.03 electron. In our tests such counts followed large changes of a gradient, but not always those of about 10%.", "Where the asymmetry is near 1, Vzz's sign and axis say little.", "The remaining notes are on the crystal's structure and ground state.", "The crystal lies 7 meV per atom above another structure of this formula, one built by analogy with a form of NbOCl₃, in space group P-42_1m."]}, "run_times": {"this_property": ["r²SCAN+rVV10 single point with electric field gradients (20 atoms, 84 k-points): 13 s on 16 vCPUs (AMD EPYC).", "r²SCAN+rVV10 single point (20 atoms, 84 k-points): 17 s on 16 vCPUs (AMD EPYC).", "Together these used 8.0 vCPU-minutes."]}}